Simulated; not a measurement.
{"formula": "Mg2ZnTe3", "space_group": "Cc", "property": "orbital make-up of the electronic states", "method": {"name": "r²SCAN+rVV10, with Löwdin's projections of the states", "program": "our DFT code", "known_error": "In our tests on 61 crystals, our DFT code and VASP agreed within 0.05 eV on a centre and 1 point on a share nine times in ten, but another choice of orbitals often changes a share by 10 to 60% of itself, and typically moves a centre by 0.1 eV, or by 0.3 for an early metal's d and 0.7 for a metal's p."}, "notes": ["Our DFT code projects the states on free atoms' orbitals, made orthogonal by Löwdin's method, and our own script averages over energy, so counts and shares are approximate.", "A shell's centre is the mean energy of the middle 80% of its filled states, over all its element's atoms, and its marks are the means around their 10% and 90% points. Its count includes its share of the bonds, so a formally empty shell has one too.", "In our tests against measurement (in arXiv:1505.05245 and arXiv:2007.11150), r²SCAN put the d states of Zn and Cd 1.6 to 3.2 eV too high.", "Energies are from the valence-band top, and states are counted down to −17 eV. A shell may have gaps between its marks, so its centre is a mean and needn't be a level. Weight in a distant band can pull a mark far out, and the centre too.", "The shares of the highest filled and the lowest empty state are means over any states that are degenerate with them. Those within 0.3 eV can differ, since a flatter band nearby can outweigh that state.", "These states are calculated without spin–orbit coupling, which would split Te 5p.", "The remaining notes are on the crystal's structure and ground state.", "The gap in r²SCAN+rVV10 is typically 20 to 30% too narrow, by our tests.", "With spin–orbit coupling a gap in r²SCAN+rVV10 is usually too narrow, so it needn't be nearer the real one than the gap without."], "caution": "Some of these results are doubtful; see the notes after them.", "values": {"filled_shells": {"Zn 3d": {"electrons_per_atom": 10.0, "centre_eV": -6.37, "lower_mark_eV": -6.5, "upper_mark_eV": -6.3}, "Te 5s": {"electrons_per_atom": 1.9, "centre_eV": -10.32, "lower_mark_eV": -10.7, "upper_mark_eV": -8.8}, "Te 5p": {"electrons_per_atom": 5.2, "centre_eV": -1.7, "lower_mark_eV": -3.6, "upper_mark_eV": -0.5}}, "shares_within_0.3_eV_of_the_valence_band_top_percent": {"Te 5p": 95, "Zn 3d": 2, "the rest": 3}, "shares_within_0.3_eV_of_the_conduction_band_bottom_percent": {"Te 5s": 26, "Te 5p": 9, "the rest": 65}, "shares_of_the_highest_filled_state_percent": {"Te 5p": 96, "Zn 3d": 2, "the rest": 2}, "shares_of_the_lowest_empty_state_percent": {"Te 5s": 30, "Te 5p": 2, "the rest": 68}}, "structure": {"cell": {"a": 7.737, "b": 13.444, "c": 7.714, "beta": 109.17}, "sites": [["Mg", "4a", 0, 0.0841, 0], ["Mg", "4a", 0.0006, 0.253, 0.5006], ["Zn", "4a", 0.0012, 0.4199, 0.0014], ["Te", "4a", 0.3633, 0.4159, 0.1189], ["Te", "4a", 0.3799, 0.2421, 0.6199], ["Te", "4a", 0.3824, 0.077, 0.1364]], "relaxed_in": "r²SCAN+rVV10", "starting_structure": "a calculated one from the Alexandria database"}, "ground_state": {"method": "r²SCAN+rVV10", "program": "our DFT code", "energy_above_hull_meV_per_atom": 14, "magnetic_order": "none"}, "notes_on_the_results": {"notes": ["The rest of the states lies in shells that aren't named, such as most elements' outer s, or in no orbital, as between the atoms. At the conduction-band bottom it is so large that the named shells are a poor description. Most metals' empty p shells aren't projected on, so their neighbours' counts and shares take in part of that weight."]}, "run_times": {"this_property": ["Our DFT code, r²SCAN+rVV10 single point with density of states (12 atoms, 4×4×4 k-mesh, 648-point k-mesh for the density of states): 54 s on 16 vCPUs (AMD EPYC)."]}}